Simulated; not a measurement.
{"formula": "Mn6NiGaN2", "space_group": "Fm-3m", "property": "magnetic ground state among collinear orders", "method": {"name": "r²SCAN", "program": "dft", "known_error": "On metals of V to Ni other than oxides and halides in our tests, it told rightly whether a magnet has a net moment or is an antiferromagnet in 82 of 96, made strong magnets' net moments 14% too large on average, and gave moments to 13 of 22 that have no magnetic order. Its competing phases and elements may have used any of our builds. Put on one zero, their energies agreed within 0.13 meV per atom in nine of ten, but about one magnetic run in fifty ended in another state."}, "notes": ["The moments are spins alone, and a site's is that within a sphere whose radius is about 0.4 of its atom's shortest bond.", "Moments that are too large can reverse the polarisation's sign, as they do in iron.", "In our tests r²SCAN made most magnetic metals' net moments too large, a few by over half. A weak moment can be several times too large, and even a large one may not be real.", "r²SCAN's large moments on Mn made several metals' volumes over 5% too large in our tests."], "caution": "Some of these results are doubtful; see the notes after them.", "values": {"magnetic_order": "ferromagnetic", "kind_of_order_is_decided_in_this_method": true, "net_moment_μB_per_formula_unit": 21.14, "magnetisation_T": 2.03, "site_moments_μB": {"Mn": 3.07, "Ni": 0.82, "Ga": -0.24, "N": -0.05}, "spin_polarisation_at_fermi_level_percent": -28, "list_of_orders": [{"order": "parallel spins", "energy_meV_per_magnetic_atom": 0}, {"order": "spins opposed in 1/4 of the Mn–Mn pairs at 2.78 Å and half of the bridged Mn–Mn pairs at 3.93 Å", "energy_meV_per_magnetic_atom": 23}, {"order": "spins opposed in 1/3 of the Mn–Mn pairs at 2.78 Å and none of the bridged Mn–Mn pairs at 3.93 Å", "energy_meV_per_magnetic_atom": 32}, {"order": "spins opposed in half of the Mn–Mn pairs at 2.78 Å and all of the bridged Mn–Mn pairs at 3.93 Å", "energy_meV_per_magnetic_atom": 50}]}, "structure": {"cell": {"a": 7.853}, "sites": [["Mn", "24d", 0, 0.25, 0.25], ["Ni", "4a", 0, 0, 0], ["Ga", "4b", 0.5, 0.5, 0.5], ["N", "8c", 0.25, 0.25, 0.25]], "relaxed_in": "r²SCAN", "starting_structure": "a calculated one, made by putting other elements into a structure from the Materials Project or the Crystallography Open Database and relaxing it with the learned potential PET-OMat"}, "ground_state": {"method": "r²SCAN", "program": "dft", "energy_above_hull_meV_per_atom": 23}, "notes_on_the_results": {"notes": ["By their coarse meshes of k-points, the list's energies can be several meV off.", "The polarisation is averaged over about 0.1 eV, and is negative since it favours the minority spin.", "The pairs that N bridges at over 140° are Mn–N–Mn at 3.93 Å (180°).", "This is the lowest state found from ten collinear starts. The list's distances and energies, per Mn or Ni atom, are from rougher runs with fewer k-points, on the structure relaxed from parallel spins. With the two compared states relaxed and with the full k-points, the best other state of short period (spins opposed in 1/3 of the Mn–Mn pairs at 2.78 Å and 1/3 of bridged Mn–Mn at 3.93 Å) lies 27 meV per Mn or Ni atom higher. An order that turns over less often, as with two layers up and two down, or unevenly, as with one spin in four, lies closer to parallel spins, at +13.0 meV per Mn or Ni atom with the full k-points, but isn't counted as the best other state. The list leaves out further states, from +40 up.", "The best other state, which lay at +40 meV per Mn or Ni atom in the rougher runs, has relaxed into a structure that differs from the ground state's by a strain of up to 1.6% and shifts of up to 0.08 Å. A start with parallel spins that is relaxed from there reaches no clearly lower form."]}}